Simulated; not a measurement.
{"formula": "Hg2TaF6", "space_group": "Cmmm", "property": "relaxed structure and formation energy", "method": {"name": "r²SCAN+rVV10", "program": "our DFT code", "known_error": "On crystals of molecules or chains in our tests, it missed measured formation enthalpies by 0.07 eV per atom and volumes by 3% on average; but in 131 F-rich crystals, r²SCAN+rVV10, mostly without a U, made every volume smaller than the measured one, by 6% on average. Its competing phases and elements may have used any of our builds. Put on one zero, their energies agreed within 0.13 meV per atom in nine of ten, but about one magnetic run in fifty ended in another state."}, "notes": ["A learned potential took the relaxation's first steps, and DFT finished it. No distortion of lower symmetry was looked for, except any that an order of spins or orbitals brings, so the crystal may be unstable against one.", "The values with spin–orbit coupling rest on a further run, with no atom moved. All the others leave it out. In our tests on six compounds, our DFT code and VASP differed by 0.01 eV per atom on average in the coupling's effect on the formation energy.", "The hull is built from a list of measured and predicted phases of these elements, in the same method. Most of those were relaxed by a learned potential and then loosely by DFT, which in a few left the potential's cell as it was.", "In our tests the cohesive energies of 22 transition metals missed by 0.4 eV per atom on average, and a compound carries its elements' errors in proportion.", "The states at the Fermi level are averaged over about 0.1 eV.", "A label such as F1 counts that element's sites, in the structure's order.", "The formation energy is relative to solid Hg, bcc Ta and F₂ molecules."], "caution": "Some of these results are doubtful; see the notes after them.", "structure": {"cell": {"a": 5.319, "b": 9.477, "c": 5.855}, "sites": [["Hg", "4i", 0, 0.2198, 0], ["Ta", "2c", 0.5, 0, 0.5], ["F", "4j", 0, 0.2992, 0.5], ["F", "8o", 0.2505, 0, 0.2659]], "relaxed_in": "r²SCAN+rVV10", "before_relaxation": {"source": "a guess, made by putting other elements into another crystal's structure, and relaxing or resizing it with learned potentials", "space_group": "Cmmm", "cell": {"a": 5.329, "b": 10.055, "c": 5.798}, "sites": [["Hg", "4i", 0, 0.2209, 0], ["Ta", "2c", 0.5, 0, 0.5], ["F", "4j", 0, 0.3103, 0.5], ["F", "8o", 0.2508, 0, 0.2633]]}}, "values": {"formation_energy_eV_per_atom": -2.683, "energy_above_hull_meV_per_atom": 0, "cohesive_energy_eV_per_atom": 4.37, "band_gap_eV": 0.0, "states_at_fermi_level_per_eV_per_atom": 0.05, "unenhanced_sommerfeld_coefficient_mJ_per_K2_per_mol_of_atoms": 0.11, "density_g_per_cm3": 7.83, "volume_Å3_per_atom": 16.4, "magnetic_order": "none", "formation_energy_with_spin_orbit_eV_per_atom": -2.67, "band_gap_with_spin_orbit_eV": 0.0, "states_at_fermi_level_with_spin_orbit_per_eV_per_atom": 0.05, "dimensions_of_bonding": 1, "is_polar": false, "nearest_neighbours_Å": {"Ta–F": 1.9, "Hg–Hg": 2.72}, "neighbours": {"Hg": "2 Hg at 2.72 Å (156° apart)", "Ta": "6 F (2 at 1.90 and 4 at 1.91 Å) [TaF₆ octahedron]", "F1": "1 Ta at 1.90 Å", "F2": "1 Ta at 1.91 Å"}, "shortest_distances_of_other_pairs_Å": {"Hg–Ta": 3.95}, "lowest_mixture_of_other_formulas": [{"formula": "Hg3Ta2F12", "space_group": "P2_1/c", "share_of_atoms": 0.63, "formation_energy_eV_per_atom": -2.828, "structure_is_by_analogy": true}, {"formula": "Hg3TaF6", "space_group": "P-31m", "share_of_atoms": 0.37, "formation_energy_eV_per_atom": -2.427, "structure_is_from": "the Materials Project"}], "energy_above_that_mixture_meV_per_atom": -4}, "notes_on_the_results": {"notes": ["The strongest bonds, judged by their lengths, form chains and separate TaF₆ groups, and the shortest contact between those is F–F at 2.66 Å. That joins two of one kind of part, and not parts of different kinds.", "Learned potentials relaxed some other structures of this formula and put them higher, and DFT didn't calculate them, so one may still be lower.", "No lower state came from starting with parallel spins."]}, "run_times": {"relaxation_and_ground_state": ["The learned potential PET-MAD, first guess at the structure, which DFT may not use (9 atoms): 11 s on 4 vCPUs (Intel Xeon).", "Our DFT code, r²SCAN+rVV10 single point, 4 runs (9 atoms): from 5 s (144 k-points, light settings) to 8 s (144 k-points, spin-polarised, light settings) on 4 vCPUs (AMD EPYC), summing to 26 s.", "Our DFT code, r²SCAN+rVV10 relaxation, 2 runs (9 atoms): 6 s (300 k-points, 8 steps) and 11 s (600 k-points, 2 steps) on 16 vCPUs.", "Our DFT code, r²SCAN+rVV10 single point with band energies (9 atoms, 300 k-points, bands at 256 k-points): 6 s on 16 vCPUs (AMD EPYC).", "Our DFT code, r²SCAN+rVV10 single point with density of states (9 atoms, 180 k-points, 1,440-point k-mesh for the density of states): 7 s on 16 vCPUs (Intel Xeon).", "Our DFT code, r²SCAN+rVV10+SOC single point with density of states (9 atoms, 180 k-points, 1,440-point k-mesh for the density of states): 14 s on 16 vCPUs (AMD EPYC).", "Together these used 14 vCPU-minutes."]}}